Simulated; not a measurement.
{"formula": "RuO(PO4)", "space_group": "C2/c", "property": "Bader charges", "method": {"name": "r²SCAN, with Bader's analysis of the density", "program": "our DFT code", "known_error": "In our tests on over 100 crystals, our DFT code's and VASP's mean charges of an element differed by 0.01 e in the median, and by about 0.3 e at most, in perchlorates, where our DFT code's match a calculation with all the electrons."}, "notes": ["Sites are numbered by element in the order of the structure's list, and are given only where an element's atoms differ by 0.05 e or more.", "A Bader charge is not an oxidation state: in a salt it's usually smaller, and in an alloy it also counts how the atoms share the space.", "Our own script averages the atoms' charges, and gives any maximum of the density on a bond between two like atoms of a non-metal or metalloid to those atoms.", "The remaining notes are on the crystal's structure and ground state.", "r²SCAN can choose the wrong magnetic order, or give one to a crystal that really has none."], "caution": "The crystal's structure or ground state is in some doubt; see the notes after the results.", "values": {"mean_charges_e": {"Ru": 2.28, "P": 3.89, "O": -1.23}, "charges_of_unlike_sites_e": {"O1": -0.8, "O2": -1.34, "O3": -1.35}, "mean_basin_volumes_Å3": {"Ru": 9.7, "P": 2.8, "O": 13.8}}, "structure": {"cell": {"a": 7.287, "b": 7.187, "c": 7.175, "beta": 119.74}, "sites": [["Ru", "4a", 0, 0, 0], ["P", "4e", 0, 0.3809, 0.25], ["O", "4e", 0, 0.9371, 0.25], ["O", "8f", -0.0084, 0.2623, 0.0668], ["O", "8f", 0.1903, 0.5114, 0.3423]], "relaxed_in": "r²SCAN", "starting_structure": "a calculated one from the Alexandria database"}, "ground_state": {"method": "r²SCAN", "program": "our DFT code", "energy_above_hull_meV_per_atom": 7, "magnetic_order": "antiferromagnetic"}, "notes_on_the_results": {"notes": ["The remaining notes are on the crystal's structure and ground state.", "The crystal lies 7 meV per atom above another structure of this formula, one from our own calculations in space group C2/c too but with its atoms arranged differently.", "Without a U, the gap in r²SCAN of a compound with moments on an open d shell can be several times too narrow.", "The ground state leaves out spin–orbit coupling, which is strong on Ru, and can change or remove the moments, and with them the order and any gap."]}, "run_times": {"this_property": ["Our DFT code, r²SCAN single point with Bader charges (28 atoms, 120 k-points, spin-polarised): 26 s on 16 vCPUs (AMD EPYC)."]}}